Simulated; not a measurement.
{"material": "amorphous Al₀.₆Sc₀.₄O₀.₉₁N₀.₃₉ on monolayer WSe₂", "family": "amorphous insulators on monolayer channels", "design": {"channel": "WSe2", "host": "Al", "guest": "Sc", "share": 0.4, "nitrogen": 0.3}, "what": "one periodic stack of amorphous Al₀.₆Sc₀.₄O₀.₉₁N₀.₃₉ and monolayer WSe₂, with two interfaces", "formula": "Al36Sc24W12H8N24O58Se24", "method": "A stack is periodic, with one perfect trigonal prismatic sheet of 12 formula units between the two faces of a film of the insulator. The film was melted and quenched alone by the learned potential PET-MAD, with every mass set to 25 u, and four hydrogens on each face, which extra anions balance (two H₂O in an oxide). Restraints kept it within 21 Å, the anions apart, and each hydrogen on an anion near its face. That potential, with D3's dispersion, laid the sheet on the film and set the stack's height. Then r²SCAN+rVV10 relaxed its atoms for up to about eight steps at Γ, and r²SCAN at one other k-point lined up the sheet and the film's middle by the potentials at their atoms. The insulator's edges are medians over 6 cells of the glass alone, which PET-MAD quenched and r²SCAN relaxed. They are from PBE0 with 1/ε∞ of exact exchange, in one snapshot of PET-MAD's zero-point and 300 K vibrations. The sheet is cut from the 2H crystal, as r²SCAN+rVV10 relaxes that. Its edges are the free sheet's in HSE06, each moved as spin–orbit coupling moves r²SCAN's. The code is our DFT code, but for the crystal, the spin–orbit shifts and the glass's ε∞, which are VASP's.", "check_against_measurements": {"summary": "This method failed its check, against 20 barriers for holes by photoemission on MoS₂ and WS₂ of one or more layers. A change of insulator was 1.31 eV off (root mean square), where 0.5 was allowed and predicting no change gives 1.28. The values were 1.0 eV off, and the worst, one each of TiO₂ and ZnO, 2.5 eV. Three changes of channel on silica were 0.95 eV off, against 0.57. Six conduction edges by internal photoemission were from 0.4 eV too low to 1.4 eV too high. These figures are from before hydrogen was tethered to the anions in the melt. The channel's gap, which the barrier for electrons subtracts, is unchecked, as are the density, the permittivity and the bonds.", "properties": {}}, "caveats": ["The barriers rest on the dipoles of the film's faces, which the potential and the assumed amount of hydrogen set, and the standard errors leave that out. The potential feels no long-range field, and nothing keeps a film unpolarised. So a stack's barriers are for the film's middle, between faces whose own can differ by 2 eV. An insulator that is grown on a sheet may meet it quite differently, and its screening of the sheet's gap isn't included.", "A stack has a gap if r²SCAN gives it over 0.3 eV at its one k-point. The others are averaged in, and the mean is unsound if they are the majority.", "By our own rule, a cell is partly crystallised if its cations' strongest Bragg peak is over half a perfect crystal's. Glassy ones have 0.15 to 0.4 of it, and some lie between.", "The hybrid's gaps of these glasses can miss those of real films by about 2 eV either way. Silica's is 9.9 eV against a measured 8.9 (Afanas'ev and Stesmans, 2000).", "The quick quench leaves defects in some films, such as molecules of water, or silicon with under four anions."], "this_stack": {"electron_barrier_ev": 1.934, "hole_barrier_ev": 1.146, "r2scan_gap_at_one_k_point_ev": 1.689}, "mean_of_all_stacks": {"electron_barrier_ev": 1.585, "hole_barrier_ev": 1.494, "percent_with_a_gap": 100.0}, "partly_crystallised": false, "strongest_bragg_peak_of_the_cations": 0.19, "closest_pair_across_without_hydrogen": {"atoms": "Se–N", "angstrom": 3.09}, "hydrogens_on_no_anion": 0, "oxygens_with_two_or_more_hydrogens": 0, "quench_ps": 14.4, "structure_from_learned_potential": {"lattice_angstrom": [[11.424, 0.0, 0.0], [-5.712, 9.894, 0.0], [0.0, 0.0, 25.534]], "sites_fractional": [["W", 0.1606, 0.6585, 0.0552], ["Se", 0.8261, 0.3222, 0.9909], ["Se", 0.8267, 0.3251, 0.1204], ["W", 0.3269, 0.9923, 0.0558], ["Se", 0.9934, 0.6588, 0.9902], ["Se", 0.9912, 0.6558, 0.1189], ["W", 0.1597, 0.1591, 0.0554], ["Se", 0.8267, 0.8258, 0.9906], ["Se", 0.8284, 0.8265, 0.1212], ["W", 0.3268, 0.4927, 0.056], ["Se", 0.9936, 0.1584, 0.99], ["Se", 0.9936, 0.1591, 0.1208], ["W", 0.4936, 0.8259, 0.0561], ["Se", 0.1611, 0.4921, 0.9902], ["Se", 0.1595, 0.4922, 0.1207], ["W", 0.4918, 0.3239, 0.0563], ["Se", 0.1604, 0.9921, 0.9904], ["Se", 0.1596, 0.9927, 0.1202], ["W", 0.6606, 0.6607, 0.0565], ["Se", 0.3271, 0.3265, 0.991], ["Se", 0.3257, 0.3251, 0.121], ["W", 0.827, 0.9923, 0.0557], ["Se", 0.4943, 0.6597, 0.9914], ["Se", 0.4933, 0.6593, 0.1215], ["W", 0.6588, 0.1575, 0.0559], ["Se", 0.3276, 0.8259, 0.9905], ["Se", 0.3258, 0.8252, 0.121], ["W", 0.8255, 0.4904, 0.0551], ["Se", 0.4928, 0.1587, 0.9905], ["Se", 0.4927, 0.1579, 0.1214], ["W", 0.9932, 0.8256, 0.0554], ["Se", 0.6567, 0.4925, 0.9918], ["Se", 0.6603, 0.4918, 0.1208], ["W", 0.9943, 0.325, 0.0554], ["Se", 0.6597, 0.9915, 0.9905], ["Se", 0.6606, 0.9923, 0.1211], ["N", 0.0837, 0.0491, 0.6523], ["O", 0.5597, 0.9783, 0.4672], ["Sc", 0.0347, 0.4277, 0.3566], ["Sc", 0.2915, 0.5239, 0.6402], ["O", 0.033, 0.4119, 0.5152], ["Al", 0.9083, 0.6997, 0.7532], ["O", 0.9697, 0.0281, 0.8479], ["Al", 0.3083, 0.1593, 0.5226], ["N", 0.707, 0.7081, 0.3292], ["O", 0.5215, 0.337, 0.7445], ["O", 0.3718, 0.4599, 0.7724], ["Sc", 0.0971, 0.6662, 0.5805], ["N", 0.4952, 0.8226, 0.2842], ["Al", 0.0201, 0.5936, 0.8074], ["N", 0.0151, 0.7795, 0.4191], ["Sc", 0.7395, 0.779, 0.7142], ["N", 0.44, 0.0997, 0.5289], ["Al", 0.5012, 0.7867, 0.729], ["O", 0.6756, 0.1673, 0.7386], ["Al", 0.6209, 0.8129, 0.3273], ["Al", 0.194, 0.9701, 0.637], ["O", 0.4493, 0.8559, 0.5757], ["Al", 0.8383, 0.0727, 0.8337], ["O", 0.455, 0.681, 0.6758], ["Al", 0.4418, 0.3101, 0.4231], ["O", 0.9042, 0.5578, 0.5421], ["O", 0.6813, 0.3733, 0.6543], ["N", 0.191, 0.8701, 0.5804], ["N", 0.4235, 0.6414, 0.8592], ["O", 0.6839, 0.8832, 0.54], ["N", 0.0777, 0.7935, 0.2292], ["Al", 0.1409, 0.9498, 0.2638], ["N", 0.9267, 0.8719, 0.7537], ["O", 0.0258, 0.2446, 0.3604], ["Sc", 0.9008, 0.9925, 0.6092], ["O", 0.8712, 0.4242, 0.8002], ["O", 0.9667, 0.4982, 0.44], ["O", 0.1316, 0.247, 0.4871], ["Al", 0.5978, 0.7581, 0.8373], ["O", 0.8664, 0.2284, 0.8586], ["Sc", 0.7152, 0.3729, 0.727], ["Al", 0.3785, 0.7104, 0.529], ["N", 0.2255, 0.5211, 0.4073], ["Sc", 0.1921, 0.9552, 0.3766], ["Sc", 0.1597, 0.2336, 0.4057], ["O", 0.4716, 0.6675, 0.4798], ["Sc", 0.7691, 0.5361, 0.5988], ["Al", 0.9162, 0.6001, 0.4024], ["Sc", 0.4583, 0.2415, 0.8195], ["N", 0.8274, 0.0849, 0.4528], ["O", 0.9183, 0.1308, 0.5521], ["N", 0.3106, 0.1977, 0.3773], ["N", 0.2544, 0.8302, 0.3297], ["Sc", 0.5553, 0.0421, 0.7948], ["N", 0.1261, 0.3309, 0.6099], ["N", 0.3935, 0.0553, 0.6497], ["O", 0.8192, 0.2614, 0.3641], ["Sc", 0.7356, 0.0908, 0.5154], ["Al", 0.8547, 0.132, 0.3835], ["O", 0.9418, 0.546, 0.3405], ["O", 0.1628, 0.5974, 0.6441], ["Al", 0.3837, 0.9689, 0.5828], ["O", 0.5774, 0.3825, 0.5724], ["Sc", 0.5646, 0.7779, 0.6078], ["O", 0.751, 0.8167, 0.6383], ["O", 0.303, 0.2046, 0.5874], ["O", 0.1757, 0.151, 0.763], ["Sc", 0.6728, 0.298, 0.3664], ["N", 0.7315, 0.5917, 0.7346], ["Al", 0.627, 0.5349, 0.3576], ["O", 0.746, 0.9591, 0.361], ["Al", 0.1381, 0.5433, 0.465], ["Sc", 0.4954, 0.5028, 0.5349], ["Sc", 0.8987, 0.8531, 0.3823], ["Sc", 0.0798, 0.6828, 0.292], ["Al", 0.0227, 0.5672, 0.6824], ["O", 0.1433, 0.543, 0.8108], ["N", 0.5844, 0.4718, 0.8368], ["Al", 0.9151, 0.8554, 0.8272], ["Al", 0.4086, 0.5849, 0.4195], ["O", 0.9288, 0.8991, 0.5467], ["Sc", 0.4135, 0.9743, 0.2871], ["Sc", 0.6488, 0.8804, 0.4393], ["O", 0.0296, 0.0368, 0.4084], ["Al", 0.7615, 0.5907, 0.8543], ["O", 0.6893, 0.6329, 0.5506], ["Sc", 0.983, 0.0412, 0.4868], ["O", 0.944, 0.6257, 0.6402], ["Al", 0.7682, 0.7912, 0.5219], ["N", 0.3125, 0.0809, 0.268], ["O", 0.1244, 0.3478, 0.7181], ["O", 0.502, 0.7373, 0.3812], ["O", 0.6658, 0.9406, 0.8344], ["Al", 0.1447, 0.168, 0.8328], ["O", 0.1583, 0.5567, 0.2999], ["Al", 0.7699, 0.0928, 0.7154], ["Al", 0.5571, 0.5072, 0.767], ["O", 0.6079, 0.2035, 0.8444], ["O", 0.405, 0.0724, 0.7763], ["Al", 0.5683, 0.2807, 0.5158], ["Al", 0.2816, 0.5049, 0.8227], ["Sc", 0.3218, 0.6972, 0.3376], ["Al", 0.0059, 0.3031, 0.6642], ["O", 0.7348, 0.5042, 0.3999], ["Al", 0.353, 0.9773, 0.7176], ["O", 0.485, 0.4854, 0.4011], ["Sc", 0.1491, 0.8498, 0.4873], ["N", 0.5654, 0.383, 0.3151], ["O", 0.1632, 0.0312, 0.4947], ["O", 0.0298, 0.6489, 0.7414], ["O", 0.5179, 0.1309, 0.3333], ["Al", 0.0825, 0.0025, 0.7226], ["O", 0.5759, 0.7073, 0.7696], ["Al", 0.2572, 0.3185, 0.7354], ["O", 0.7968, 0.4641, 0.8911], ["O", 0.8685, 0.1371, 0.6591], ["Al", 0.1959, 0.2239, 0.6293], ["O", 0.7487, 0.7499, 0.8563], ["O", 0.148, 0.326, 0.8277], ["N", 0.9392, 0.6973, 0.8288], ["Sc", 0.0009, 0.3383, 0.7834], ["Al", 0.779, 0.3175, 0.8547], ["Al", 0.4599, 0.0511, 0.4607], ["O", 0.7805, 0.8112, 0.4529], ["O", 0.1771, 0.9189, 0.7078], ["O", 0.7315, 0.285, 0.5131], ["O", 0.3311, 0.3317, 0.6731], ["Al", 0.4087, 0.2085, 0.3174], ["O", 0.6627, 0.9199, 0.713], ["Al", 0.8887, 0.4271, 0.5026], ["N", 0.4262, 0.3252, 0.4917], ["O", 0.5501, 0.2292, 0.4343], ["O", 0.4153, 0.8709, 0.7444], ["O", 0.0382, 0.9039, 0.3198], ["N", 0.2141, 0.6874, 0.5088], ["Sc", 0.4771, 0.2678, 0.6416], ["N", 0.4077, 0.5963, 0.5765], ["O", 0.3019, 0.9413, 0.4358], ["N", 0.2895, 0.1808, 0.864], ["Al", 0.0655, 0.2908, 0.5417], ["O", 0.9333, 0.3924, 0.6974], ["O", 0.8855, 0.1337, 0.7684], ["H", 0.1141, 0.794, 0.193], ["H", 0.608, 0.4023, 0.2786], ["H", 0.7558, 0.71, 0.2954], ["H", 0.4927, 0.7929, 0.2462], ["H", 0.3952, 0.6644, 0.8937], ["H", 0.76, 0.4464, 0.9264], ["H", 0.2963, 0.1885, 0.9037], ["H", 0.5231, 0.4851, 0.8626]]}, "structure_after_r2scan": {"lattice_angstrom": [[11.424, 0.0, 0.0], [-5.712, 9.894, 0.0], [0.0, 0.0, 25.534]], "sites_fractional": [["W", 0.135, 0.6396, 0.0592], ["Se", 0.8018, 0.3043, 0.994], ["Se", 0.8024, 0.3066, 0.1243], ["W", 0.3025, 0.974, 0.0592], ["Se", 0.9699, 0.6408, 0.9935], ["Se", 0.9669, 0.6378, 0.1244], ["W", 0.1358, 0.1406, 0.0589], ["Se", 0.803, 0.807, 0.9941], ["Se", 0.8037, 0.8075, 0.1252], ["W", 0.3027, 0.4738, 0.0596], ["Se", 0.9691, 0.1399, 0.9934], ["Se", 0.9696, 0.1405, 0.1246], ["W", 0.47, 0.8068, 0.0594], ["Se", 0.1364, 0.4738, 0.9936], ["Se", 0.1353, 0.4734, 0.1248], ["W", 0.4676, 0.3055, 0.0595], ["Se", 0.1356, 0.9732, 0.9936], ["Se", 0.1356, 0.9745, 0.1243], ["W", 0.6364, 0.6413, 0.0599], ["Se", 0.3024, 0.3078, 0.9938], ["Se", 0.3018, 0.3064, 0.125], ["W", 0.8029, 0.9736, 0.0593], ["Se", 0.47, 0.6404, 0.9944], ["Se", 0.4693, 0.6403, 0.1253], ["W", 0.6348, 0.139, 0.0592], ["Se", 0.3029, 0.8068, 0.994], ["Se", 0.3031, 0.807, 0.1243], ["W", 0.8026, 0.4729, 0.0586], ["Se", 0.4687, 0.14, 0.9935], ["Se", 0.4687, 0.1396, 0.125], ["W", 0.9693, 0.8062, 0.0594], ["Se", 0.6335, 0.4736, 0.9947], ["Se", 0.636, 0.4728, 0.1245], ["W", 0.9696, 0.3066, 0.059], ["Se", 0.6358, 0.9728, 0.9936], ["Se", 0.6363, 0.9736, 0.1249], ["N", 0.094, 0.0559, 0.6517], ["O", 0.5661, 0.9815, 0.4647], ["Sc", 0.0334, 0.4296, 0.356], ["Sc", 0.2988, 0.5289, 0.6399], ["O", 0.0388, 0.4163, 0.5147], ["Al", 0.9178, 0.7078, 0.753], ["O", 0.9774, 0.0358, 0.8477], ["Al", 0.3132, 0.1616, 0.5205], ["N", 0.711, 0.7108, 0.3279], ["O", 0.5274, 0.346, 0.7462], ["O", 0.3776, 0.4671, 0.7718], ["Sc", 0.1024, 0.6699, 0.5797], ["N", 0.4988, 0.8255, 0.283], ["Al", 0.0288, 0.6019, 0.8071], ["N", 0.0184, 0.7795, 0.418], ["Sc", 0.7482, 0.7883, 0.7148], ["N", 0.4459, 0.1029, 0.5271], ["Al", 0.5091, 0.7929, 0.728], ["O", 0.6835, 0.176, 0.7379], ["Al", 0.6242, 0.8149, 0.3259], ["Al", 0.201, 0.9733, 0.6361], ["O", 0.4556, 0.8578, 0.5744], ["Al", 0.8462, 0.0812, 0.8343], ["O", 0.4675, 0.689, 0.6742], ["Al", 0.4459, 0.3137, 0.4212], ["O", 0.9075, 0.5618, 0.5403], ["O", 0.6829, 0.3837, 0.6538], ["N", 0.1973, 0.8735, 0.5793], ["N", 0.4307, 0.6504, 0.8587], ["O", 0.6857, 0.8846, 0.5358], ["N", 0.0896, 0.7913, 0.2277], ["Al", 0.1514, 0.95, 0.2611], ["N", 0.9364, 0.8801, 0.7539], ["O", 0.029, 0.2468, 0.3592], ["Sc", 0.9109, 0.0017, 0.6094], ["O", 0.8804, 0.4317, 0.8007], ["O", 0.9699, 0.5, 0.4392], ["O", 0.1341, 0.2484, 0.4853], ["Al", 0.6061, 0.766, 0.8371], ["O", 0.8727, 0.2351, 0.8603], ["Sc", 0.7174, 0.3824, 0.7268], ["Al", 0.3827, 0.7127, 0.5278], ["N", 0.2277, 0.5239, 0.4056], ["Sc", 0.1982, 0.9652, 0.3766], ["Sc", 0.1646, 0.2372, 0.4039], ["O", 0.4724, 0.6625, 0.479], ["Sc", 0.773, 0.5408, 0.597], ["Al", 0.9136, 0.5988, 0.4032], ["Sc", 0.4648, 0.2482, 0.8194], ["N", 0.8337, 0.0826, 0.4506], ["O", 0.921, 0.1347, 0.5509], ["N", 0.316, 0.2003, 0.3749], ["N", 0.2639, 0.8372, 0.3313], ["Sc", 0.5639, 0.0494, 0.7934], ["N", 0.1316, 0.3342, 0.6088], ["N", 0.4006, 0.0596, 0.6478], ["O", 0.8216, 0.2618, 0.3633], ["Sc", 0.7406, 0.0937, 0.5129], ["Al", 0.8579, 0.1331, 0.3816], ["O", 0.9303, 0.5406, 0.3407], ["O", 0.169, 0.6018, 0.6432], ["Al", 0.39, 0.9717, 0.5809], ["O", 0.5881, 0.3873, 0.568], ["Sc", 0.5731, 0.7778, 0.6043], ["O", 0.7596, 0.83, 0.6393], ["O", 0.3099, 0.2104, 0.585], ["O", 0.1856, 0.1602, 0.7625], ["Sc", 0.6803, 0.3058, 0.3656], ["N", 0.7393, 0.5986, 0.7372], ["Al", 0.6295, 0.5387, 0.3566], ["O", 0.7507, 0.9611, 0.3588], ["Al", 0.1425, 0.546, 0.4637], ["Sc", 0.498, 0.508, 0.5308], ["Sc", 0.9024, 0.8526, 0.381], ["Sc", 0.0767, 0.6957, 0.2984], ["Al", 0.0286, 0.5716, 0.6816], ["O", 0.152, 0.5512, 0.8103], ["N", 0.5892, 0.4787, 0.8378], ["Al", 0.9242, 0.8625, 0.8277], ["Al", 0.4104, 0.5867, 0.4176], ["O", 0.9329, 0.9048, 0.5462], ["Sc", 0.4222, 0.9777, 0.2885], ["Sc", 0.6548, 0.8824, 0.4377], ["O", 0.0392, 0.0367, 0.4049], ["Al", 0.7684, 0.5971, 0.8525], ["O", 0.6888, 0.6428, 0.5543], ["Sc", 0.9885, 0.0427, 0.4847], ["O", 0.9483, 0.6276, 0.639], ["Al", 0.7738, 0.7954, 0.521], ["N", 0.3208, 0.0838, 0.266], ["O", 0.1342, 0.3554, 0.7172], ["O", 0.5058, 0.7392, 0.3799], ["O", 0.674, 0.9481, 0.8345], ["Al", 0.1516, 0.1756, 0.8323], ["O", 0.153, 0.5649, 0.3012], ["Al", 0.7787, 0.1016, 0.7159], ["Al", 0.5629, 0.5173, 0.7682], ["O", 0.6154, 0.211, 0.8435], ["O", 0.4143, 0.08, 0.7749], ["Al", 0.5741, 0.2837, 0.5119], ["Al", 0.2891, 0.5127, 0.8222], ["Sc", 0.3227, 0.6982, 0.3361], ["Al", 0.014, 0.3088, 0.6637], ["O", 0.7324, 0.5073, 0.402], ["Al", 0.3616, 0.9837, 0.7163], ["O", 0.4846, 0.4866, 0.3987], ["Sc", 0.156, 0.8502, 0.4857], ["N", 0.5716, 0.3886, 0.3136], ["O", 0.1679, 0.0324, 0.4928], ["O", 0.0353, 0.6527, 0.7406], ["O", 0.5263, 0.1381, 0.3327], ["Al", 0.0925, 0.0102, 0.7223], ["O", 0.5823, 0.7109, 0.7694], ["Al", 0.268, 0.326, 0.7338], ["O", 0.7982, 0.4682, 0.8914], ["O", 0.8766, 0.1424, 0.6595], ["Al", 0.205, 0.2303, 0.6279], ["O", 0.757, 0.7571, 0.8557], ["O", 0.156, 0.3338, 0.8279], ["N", 0.9476, 0.7043, 0.8285], ["Sc", 0.0104, 0.3476, 0.7825], ["Al", 0.7864, 0.3243, 0.8544], ["Al", 0.4663, 0.0542, 0.4589], ["O", 0.7869, 0.8116, 0.452], ["O", 0.1856, 0.9253, 0.7071], ["O", 0.7376, 0.2858, 0.5112], ["O", 0.3412, 0.3391, 0.6713], ["Al", 0.4164, 0.2134, 0.3151], ["O", 0.673, 0.9284, 0.7174], ["Al", 0.8938, 0.4297, 0.5021], ["N", 0.4285, 0.3279, 0.4896], ["O", 0.5555, 0.2338, 0.4336], ["O", 0.423, 0.877, 0.7434], ["O", 0.0439, 0.8911, 0.3166], ["N", 0.2193, 0.6921, 0.507], ["Sc", 0.4826, 0.2711, 0.6363], ["N", 0.4095, 0.5965, 0.575], ["O", 0.3078, 0.9472, 0.4343], ["N", 0.2936, 0.1824, 0.8639], ["Al", 0.0697, 0.2932, 0.5405], ["O", 0.9411, 0.3973, 0.6969], ["O", 0.8939, 0.144, 0.7691], ["H", 0.1445, 0.7865, 0.1975], ["H", 0.6174, 0.4101, 0.2778], ["H", 0.7579, 0.7108, 0.2939], ["H", 0.496, 0.7998, 0.2446], ["H", 0.3994, 0.6796, 0.8909], ["H", 0.7425, 0.4407, 0.9226], ["H", 0.2976, 0.1766, 0.9035], ["H", 0.53, 0.4929, 0.8643]]}, "definitions": "The barrier for holes is the channel's valence edge less the insulator's, and that for electrons is the insulator's conduction edge less the channel's. By our own rule, the glass's valence edge passes over one filled level for every 20 anions, which in oxides usually puts it 0.2 to 0.7 eV under the highest, and with nitrogen can put it further. Its conduction edge passes over up to as many empty levels that are spread over fewer than ten atoms.", "run_times": ["r²SCAN and HSE06 on the channel in our DFT code, 2 runs (3 to 12 atoms): 24 to 45 s each on 16 vCPUs (AMD EPYC, Intel Xeon).", "melt, quench and vibrations of the glass with PET-MAD, 6 runs (120 atoms): 2,406 to 2,623 s each on 4 vCPUs (AMD EPYC).", "r²SCAN relaxation of the glass in our DFT code, 6 runs (120 atoms): 150 to 354 s each on 16 vCPUs (AMD EPYC).", "levels of the glass in our DFT code, once with HSE06 and twice with dielectric-dependent PBE0, 6 runs (120 atoms): 215 to 368 s each on 16 vCPUs (AMD EPYC, Intel Xeon).", "melt and quench of the film with PET-MAD, 16 runs (150 atoms): 1,250 to 2,654 s each on 4 vCPUs (AMD EPYC, Intel Xeon).", "relaxation of the sheet on the film with PET-MAD and D3, 16 runs (186 atoms): 527 to 788 s each on 4 vCPUs (AMD EPYC).", "r²SCAN+rVV10 relaxation of the stack in our DFT code, 16 runs (186 atoms): 102 to 157 s each on 16 vCPUs (AMD EPYC)."]}